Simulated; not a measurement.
{"formula": "Ca4Al6CrO16", "space_group": "I-4", "property": "electric field gradients and quadrupole couplings", "method": {"name": "r²SCAN", "program": "dft", "known_error": "In our tests on 74 crystals, 83 quadrupole couplings of various elements lay typically 10% from the measured ones, and within 25% four times in five, though small ones can be far off."}, "notes": ["The gradients are for atoms at rest. Vzz is the tensor's principal value of largest size. A coupling is the size of eQVzz/h, for the isotope's tabulated quadrupole moment Q (Stone, IAEA, INDC(NDS)-0833, 2021). A site's number counts its element's sites in the structure's order.", "The remaining notes are on the crystal's structure and ground state.", "In a chromate or an alkali metal's vanadate, the gap in r²SCAN can be too wide, as four were by 15 to 23% in our tests."], "values": {"sites": {"Ca": {"Vzz_1e21_V_per_m2": 3.63, "asymmetry": 0.47, "isotope": "43Ca", "quadrupole_coupling_size_MHz": 3.58, "highest_NQR_line_MHz": 0.75}, "Al1": {"Vzz_1e21_V_per_m2": 1.0, "asymmetry": 0.0, "Vzz_axis": "along c", "isotope": "27Al", "quadrupole_coupling_size_MHz": 3.55, "highest_NQR_line_MHz": 1.07}, "Al2": {"Vzz_1e21_V_per_m2": 1.3, "asymmetry": 0.0, "Vzz_axis": "along c", "isotope": "27Al", "quadrupole_coupling_size_MHz": 4.62, "highest_NQR_line_MHz": 1.39}, "Al3": {"Vzz_1e21_V_per_m2": 1.59, "asymmetry": 0.08, "Vzz_axis": "at 51° to its shortest bond (to O)", "isotope": "27Al", "quadrupole_coupling_size_MHz": 5.63, "highest_NQR_line_MHz": 1.69}, "Cr": {"Vzz_1e21_V_per_m2": -0.68, "asymmetry": 0.0, "isotope": "53Cr", "quadrupole_coupling_size_MHz": 2.46, "highest_NQR_line_MHz": 1.23}, "O1": {"Vzz_1e21_V_per_m2": 3.24, "asymmetry": 0.25, "isotope": "17O", "quadrupole_coupling_size_MHz": 2.0, "highest_NQR_line_MHz": 0.594}, "O2": {"Vzz_1e21_V_per_m2": 2.28, "asymmetry": 0.31, "isotope": "17O", "quadrupole_coupling_size_MHz": 1.41, "highest_NQR_line_MHz": 0.416}, "O3": {"Vzz_1e21_V_per_m2": 2.55, "asymmetry": 0.79, "isotope": "17O", "quadrupole_coupling_size_MHz": 1.58, "highest_NQR_line_MHz": 0.432}, "O4": {"Vzz_1e21_V_per_m2": 2.25, "asymmetry": 0.7, "isotope": "17O", "quadrupole_coupling_size_MHz": 1.4, "highest_NQR_line_MHz": 0.388}}}, "structure": {"cell": {"a": 9.233, "c": 9.385}, "sites": [["Ca", "8g", 0.2078, 0.2608, 0.0246], ["Al", "2a", 0, 0, 0], ["Al", "2b", 0, 0, 0.5], ["Al", "8g", 0.0142, 0.2482, 0.7449], ["Cr", "2c", 0, 0.5, 0.25], ["O", "8g", -0.0135, 0.6446, 0.1493], ["O", "8g", 0.0229, 0.8419, 0.9042], ["O", "8g", 0.0692, 0.1484, 0.5963], ["O", "8g", 0.1481, 0.6647, 0.7039]], "relaxed_in": "r²SCAN", "starting_structure": "a calculated one from the Materials Project"}, "ground_state": {"method": "r²SCAN", "program": "dft", "energy_above_hull_meV_per_atom": 22, "magnetic_order": "none"}, "notes_on_the_results": {"notes": ["By Löwdin's projections, Al1's p orbital along the axis of Vzz holds 0.38 electrons, and the two across it 0.43 each on average; Al2's p orbital along the axis of Vzz holds 0.37 electrons, and the two across it 0.41 each on average; Al3's p orbital along the axis of Vzz holds 0.37 electrons, and the two across it 0.42 each on average. These counts move charge from anions to cations, so they compare only between sites with like neighbours, and to about 0.03 electron. In our tests an imbalance of under 0.2 electron followed the gradient poorly."]}, "run_times": {"this_property": ["r²SCAN single point with electric field gradients (27 atoms, 96 k-points): 10 s on 16 vCPUs (AMD EPYC).", "r²SCAN single point (27 atoms, 96 k-points): 13 s on 16 vCPUs (AMD EPYC).", "Together these used 6.1 vCPU-minutes."]}}